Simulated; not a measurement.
{"fragment": "Ir(CH3)(CO)3", "formula": "IrC4H3O3", "face": "IrAl(110)", "about": "Part of a network of reactions for the thermal atomic layer deposition of IrAl on itself. The slab was cut from the crystal at rev-vdW-DF2's lattice (a = 3.006 Å), and is 6.5 Å thick, with its lowest 50% of atoms held and Al and Ir outermost. In rev-vdW-DF2 it had the lowest surface energy, by only 1 to 3%, of 8 endings of 5 low-index faces that aren't polar, each in its smallest cell, at chemical potentials midway between those of the film's equilibria with its two neighbouring solids. In rev-vdW-DF2's tests of this slab with Cl, CO and an adatom, a finer k-mesh than the energies' moved an energy of adsorption by up to 0.04 eV (2.2%), a wider cell (where the site was the same) by 0.02 eV (1.0%), and more held layers by 0.08 eV (4.1%), where the percentages are of those energies' mean size.", "method": "Plane-wave PAW DFT. rev-vdW-DF2 made the structures and vibrations, from starts that learned potentials proposed, and r²SCAN+rVV10, optB88-vdW and RPBE are single points on those structures. optB88-vdW is close kin to rev-vdW-DF2, so their agreement shows little, and RPBE has no dispersion, so it binds large fragments too weakly. A star marks what is adsorbed. Each fragment is alone in its cell on a clean face, where a film that grows is crowded and rough. Energies are electronic, with no zero-point energy unless they say so. The slab is Al32Ir32, with its lowest 32 atoms held, in a cell of 1.02 nm² by 25 Å, with a dipole correction. Its k-mesh is 2×2 shifted for structures and 3×3 for energies, which are extrapolated from a Gaussian smearing of 0.2 eV. Each energy had a search for lower electronic states. rev-vdW-DF2's also tested for a magnet, and the other methods have spin only where it found one. Free molecules and solids were relaxed in rev-vdW-DF2 too, in cells and meshes of their own, and each method has one cutoff for them and the slab. Atoms count as bonded within 1.22 times the sum of their covalent radii plus 0.1 Å, and hollows of different stacking aren't told apart. Wavenumbers are with the slab held still, so by the reduced mass the stretch of a bond to one of its atoms is too low, by up to about half where that atom is much the lighter.", "search": "The learned potential PET-MAD relaxed 112 starts, which were made by docking it at random sites. It then tried 96 changes to the lowest. Another learned potential relaxed 144 more starts. DFT relaxed 4 of the proposed structures.", "known_errors": ["Against 9 binding energies of H, O and small molecules on Ru, Rh and Ir, derived from measurements, the mean absolute error was 0.33 eV (29% of the mean size) in rev-vdW-DF2, 0.49 (43%) in r²SCAN+rVV10, 0.33 (29%) in optB88-vdW and 0.29 (25%) in RPBE. In rev-vdW-DF2, all of them were too strong. RPBE's error is mostly that of NH₃ and two alkanes, which it binds too weakly or not at all. In rev-vdW-DF2, 7 differences between them of over 0.2 eV (0.61 on average) were 25% off, and 100% had the right sign. So rev-vdW-DF2 missed our pass mark (0.2 eV and 25%, with differences under 50% off and 85% right in sign). Trends between faces are barely tested. No measured case had a halogen, a precursor or a large ligand, or was on Mo or a compound.", "In all 26 whole reactions that were checked against tabulated enthalpies (of metal halides, carbonyls and RuO₄), all four methods put the way from the gaseous precursor to the film too far uphill, by a mean 1.6 to 1.9 eV a molecule (47% to 57% of the mean size). Their spread doesn't show this error, and how it's shared among the steps is unknown.", "A random 75 early fragments were searched again, about three times as hard and from another seed. In rev-vdW-DF2 that found a state over 0.1 eV lower (3% of a mean formation energy) in 6 of them, by at most 0.8 eV. The larger ones among them had had about 50 to 65 starts on PET-MAD, where later ones have 112."], "first_starts_that_became_something_else_on_PET-MAD": {"Ir(CH3)(CO)2* + CO*": 15, "Ir(CO)3* + CH3*": 1, "Ir(CH3)(CO)* + 2 CO*": 1}, "formation_energy_eV": {"reaction": "Ir(solid) + 4 CH4(g) + 3 H2O(g) → Ir(CH3)(CO)3* + 9.5 H2(g)", "rev-vdW-DF2": 4.3, "r²SCAN+rVV10": 4.77, "optB88-vdW": 4.03, "RPBE": 5.55, "range": "1.52 eV, 33% of their mean size (0.74 eV without RPBE)", "signs": "agree"}, "in_rev-vdW-DF2": {"bonded": "Ir to 1 Al and 2 Ir; C to 1 Ir (×2)", "bonds_to_the_slab_Å": {"Ir1–Al(s)": [2.43], "Ir1–Ir(s)": [2.83, 2.87], "C6–Ir(s)": [1.98], "C8–Ir(s)": [1.9]}, "own_bonds_Å": {"Ir1–C2": 2.12, "Ir1–C6": 2.12, "C6–O7": 1.18, "Ir1–C8": 2.35, "C8–O9": 1.17, "Ir1–C10": 1.86, "C10–O11": 1.15}, "bader_charge_e": -0.83, "bader_charges_e": {"Ir1": 0.02, "C2": -0.17, "C6": 0.78, "O7": -1.09, "C8": 0.79, "O9": -1.08, "C10": 0.98, "O11": -1.09}, "work_function_eV": {"clean": 5.22, "with_it": 5.36}, "d_band_centre_of_the_bonded_atoms_when_clean_eV": -1.69, "largest_move_of_a_slab_atom_Å": 0.26, "wavenumbers_cm-1": "46 55 64 78 82 84 107 139 153 170 210 223 308 394 437 450 462 466 471 503 527 550 756 828 1206 1399 1411 1799 1873 2021 2936 3016 3036", "poses_and_their_eV_above_it_on_the_structures_mesh": [["Ir to 1 Al and 2 Ir; C to 1 Ir (×2)", 0.0], ["Ir to 1 Al and 2 Ir; C to 1 Ir (×2)", 0.31]], "structure_Å": "Ir1 0.00 0.00 2.07; C2 0.23 1.70 3.31; H3 1.01 2.37 2.91; H4 -0.71 2.25 3.41; H5 0.55 1.35 4.30; C6 0.37 -2.08 1.92; O7 0.61 -2.79 2.84; C8 2.32 0.34 1.85; O9 2.94 0.28 2.84; C10 -1.55 -0.32 3.05; O11 -2.51 -0.49 3.66; Al(s) -0.92 0.61 -0.10; Ir(s) 1.88 0.51 0.00; Ir(s) 0.14 -1.94 -0.04"}, "doubts": ["Some of these results are doubtful; see the notes after them."], "notes_on_the_results": {"doubts": ["In DFT 1 of its 4 starts didn't stay whole, and the lowest of those became Ir(CH3)(CO)2* + CO*, so this minimum may be a high and short-lived one, whose energy is no guide to how strongly the face binds it."]}, "run_times": ["a search for a fragment's poses with the learned potential PET-MAD (75 atoms): 603 s on 16 vCPUs (Intel Xeon).", "relaxations with a learned potential, and not DFT (75 atoms): 57 s on one shared H100.", "rev-vdW-DF2 relaxation of a slab, 5 runs (64 to 75 atoms): 18 to 357 s each on 16 vCPUs (AMD EPYC, Intel Xeon).", "rev-vdW-DF2 single point on a slab, with a search for lower electronic states, 3 runs (64 to 75 atoms): 13 to 694 s each on 16 vCPUs (AMD EPYC, Intel Xeon).", "r²SCAN+rVV10 single point on a slab, with a search for lower electronic states, 2 runs (64 to 75 atoms): 79 to 95 s each on 16 vCPUs (AMD EPYC).", "optB88-vdW single point on a slab, with a search for lower electronic states, 2 runs (64 to 75 atoms): 30 to 65 s each on 16 vCPUs (AMD EPYC, Intel Xeon).", "RPBE single point on a slab, with a search for lower electronic states, 2 runs (64 to 75 atoms): 19 to 26 s each on 16 vCPUs (AMD EPYC).", "rev-vdW-DF2 force constants of an adsorbate by finite differences in the DFT code, 2 runs (75 atoms): 296 to 333 s each on 16 vCPUs (AMD EPYC)."]}